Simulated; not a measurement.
{"step": "CNH2* → CNH* + H*", "face": "TiN(100)", "about": "Part of a network of reactions for the thermal atomic layer deposition of TiN on itself. The slab was cut from the crystal at rev-vdW-DF2's lattice (a = 4.230 Å), and is 6.4 Å thick, with its lowest 50% of atoms held and N and Ti outermost. In rev-vdW-DF2 it had the lowest surface energy of 6 endings with the film's own formula, of 6 low-index faces that aren't polar, each in its smallest cell. In rev-vdW-DF2's tests of this slab with Cl, CO and an adatom, a finer k-mesh than the energies' moved an energy of adsorption by up to 0.03 eV (1.4%), a wider cell (where the site was the same) by 0.010 eV (0.5%), and more held layers by 0.12 eV (6.2%), where the percentages are of those energies' mean size. Its low work function can bring the program's warning of density in the vacuum, but 7.5 Å more vacuum moved the energies of NH₃, NH₂ and Br by under 0.001 eV (0.1% of their binding). Vibrations are taken on a rigid slab, so by the reduced mass the stretch of a bond to one of its N, other than H's, can be a quarter or more too low.", "method": "Plane-wave PAW DFT in our DFT code. rev-vdW-DF2 made the structures and vibrations, from starts that learned potentials proposed, and r²SCAN+rVV10, optB88-vdW and RPBE are single points on those structures. optB88-vdW is close kin to rev-vdW-DF2, so their agreement shows little, and RPBE has no dispersion, so it binds large fragments too weakly. A star marks what is adsorbed. Each fragment is alone in its cell on a clean face, where a film that grows is crowded and rough. Energies are electronic, with no zero-point energy unless they say so. The slab is Ti48N48, with its lowest 48 atoms held, in a cell of 1.07 nm² by 25 Å, with a dipole correction. Its k-mesh is 2×2 shifted for structures and 3×3 for energies, which are extrapolated from a Gaussian smearing of 0.2 eV. Each energy had a search for lower electronic states. rev-vdW-DF2's also tested for a magnet, and the other methods have spin only where it found one. Wavenumbers are with the slab held still, so by the reduced mass the stretch of a bond to one of its atoms is too low, by up to about half where that atom is much the lighter. Reactants and products are each at their lowest found, and apart, from runs that aren't among those timed here. Atoms count as bonded within 1.22 times the sum of their covalent radii plus 0.1 Å, and hollows of different stacking aren't told apart.", "search": "The learned potential PET-MAD began 18 scans and 40 guesses with the bonds half made, and refined the lowest, which it also tried at 24 other places. Another learned potential climbed from 32 copies of the lowest tops. DFT tried 1 of the lowest paths, and a lower one may exist. Moves between sites and conformers are taken to be faster than the step. One calculator jumped between all these structures, which is the likely cause of any warning on its trajectory's energy.", "known_errors": ["Against 15 barriers of small molecules on Ru, Rh, Ir and NiAl, derived from measurements (three are those of functionals that match molecular beams, one of them RPBE), the mean absolute error was 0.41 eV (46% of the mean size) in rev-vdW-DF2, 0.50 (55%) in r²SCAN+rVV10, 0.35 (39%) in optB88-vdW and 0.16 (18%) in RPBE. On average rev-vdW-DF2 put the 7 from the gas 0.56 eV (77%) too low, the 5 splittings on the surface 0.29 eV (31%) too low and the 3 recombinations 0.28 eV (22%) too high. In rev-vdW-DF2, 29 differences between them of over 0.2 eV (0.87 on average) were 58% off, and 86% had the right sign. So rev-vdW-DF2 missed our pass mark (0.2 eV and 25%, with differences under 50% off and 85% right in sign). RPBE met it. Trends between faces are barely tested. No measured case had a halogen, a precursor or a large ligand, or was on Mo or a silicide.", "A random 162 steps were searched again on PET-MAD alone, about three times as hard and from another seed. In rev-vdW-DF2 its top was over 0.1 eV lower (about 14% of a typical barrier) in 24, and that much higher in 11. Only 10 of the lower ones were converged saddles that lead to the products, and those were at most 0.5 eV lower.", "As a test of the program alone, VASP made r²SCAN+rVV10 single points on the same structures for 1099 steps of smaller fragments without spin. Its barriers differed from our DFT code's by a mean 0.004 eV (0.6% of their mean size), and by at most 0.03."], "outcome": "The top is a saddle that was converged on DFT's forces, with a negative curvature along its mode. DFT relaxations from its two sides gave the structures before and after it. Those could stop at 0.05 eV/Å, so either may be a shelf and no true minimum.", "top_above_the_reactants_eV": {"rev-vdW-DF2": 0.86, "r²SCAN+rVV10": 0.86, "optB88-vdW": 0.92, "RPBE": 1.02, "range": "0.16 eV, 17% of their mean size (0.06 eV without RPBE)"}, "reaction_energy_eV": {"rev-vdW-DF2": 0.28, "r²SCAN+rVV10": 0.06, "optB88-vdW": 0.18, "RPBE": 0.28, "range": "0.22 eV, 110% of their mean size (0.22 eV without RPBE)", "signs": "agree"}, "rates": {"about": "By transition-state theory, at kT/h over the highest in free energy of the top and the two sides, with no tunnelling, diffusion or count of equivalent paths. Where two fragments meet, a constant is per site, and is to be multiplied by both coverages. The adsorbate's atoms vibrate harmonically on a rigid slab, with imaginary modes and those under 50 cm⁻¹ raised to that, which understates the entropy of what is loosely bound.", "°C": [200, 300, 400], "forward": {"rev-vdW-DF2_zero_point_change_to_the_top_eV": -0.16, "rev-vdW-DF2_prefactor_over_the_top_at_300_°C_per_s": "6.8e+12", "log10_rate_constant_per_s": {"rev-vdW-DF2": [5.4, 6.7, 7.7], "r²SCAN+rVV10": [5.4, 6.7, 7.7], "optB88-vdW": [4.7, 6.2, 7.2], "RPBE": [3.7, 5.3, 6.5], "range": [1.7, 1.4, 1.2], "range_without_RPBE": [0.7, 0.5, 0.5]}}, "backward": {"rev-vdW-DF2_zero_point_change_to_the_top_eV": 0.01, "rev-vdW-DF2_prefactor_over_the_top_at_300_°C_per_s": "4.8e+12", "log10_rate_constant_per_s": {"rev-vdW-DF2": [6.4, 7.5, 8.3], "r²SCAN+rVV10": [4.0, 5.5, 6.6], "optB88-vdW": [4.7, 6.1, 7.1], "RPBE": [4.8, 6.2, 7.1], "range": [2.4, 2.0, 1.7], "range_without_RPBE": [2.4, 2.0, 1.7]}}}, "in_rev-vdW-DF2": {"apart": {"CNH2*": "C to 1 N and 2 Ti; N to 1 Ti", "CNH*": "C to 1 N and 2 Ti; N to 1 Ti", "H*": "H to 1 Ti"}, "along_the_path": {"before": {"eV_against_the_top_on_the_structures_mesh": -0.81, "parting_N2–H4_Å": 1.03, "bonded": "C to 1 N and 2 Ti; N to 1 Ti"}, "top": {"eV_against_the_top_on_the_structures_mesh": 0.0, "parting_N2–H4_Å": 1.36, "bonded": "C to 1 N and 2 Ti; N to 1 Ti; H to 1 N and 1 Ti"}, "after": {"eV_against_the_top_on_the_structures_mesh": -0.36, "parting_N2–H4_Å": 2.09, "bonded": "C to 1 N and 2 Ti; N to 1 Ti; H to 1 N"}}, "at_the_top": {"bonds_to_the_slab_Å": {"C1–N(s)": [1.39], "C1–Ti(s)": [2.17, 2.32], "N2–Ti(s)": [2.31], "H4–N(s)": [1.33], "H4–Ti(s)": [2.1]}, "own_bonds_Å": {"C1–N2": 1.37, "N2–H3": 1.02}, "bader_charge_e": 0.02, "bader_charges_e": {"C1": 0.42, "N2": -1.19, "H3": 0.37, "H4": 0.43}, "work_function_eV": {"clean": 3.17, "with_it": 3.17}, "d_band_centre_of_the_bonded_atoms_when_clean_eV": 0.79, "largest_move_of_a_slab_atom_Å": 0.17, "wavenumbers_cm-1": "1466i 198 335 418 519 674 754 1124 1200 1220 1456 3417", "structure_Å": "C1 0.00 0.00 1.22; N2 0.68 0.98 1.90; H3 1.13 0.68 2.76; H4 0.92 2.12 1.19; Ti(s) 1.75 0.71 -0.13; Ti(s) -0.04 -1.77 -0.04; N(s) -0.51 0.44 0.00; N(s) 1.16 2.86 0.11"}}, "run_times": ["a search for a fragment's poses with the learned potential PET-MAD (100 atoms): 247 s on 16 vCPUs (Intel Xeon).", "a search for a step's saddles with the learned potential PET-MAD (100 atoms): 437 s on 16 vCPUs (Intel Xeon).", "rev-vdW-DF2 search for a saddle and its ends in our DFT code, with the learned potential PET-MAD choosing the steps (100 atoms): 390 s on 16 vCPUs (AMD EPYC).", "rev-vdW-DF2 relaxation of a slab in our DFT code (96 atoms): 72 s on 16 vCPUs (Intel Xeon).", "rev-vdW-DF2 single point on a slab in our DFT code, with a search for lower electronic states, 3 runs (96 to 100 atoms): 53 to 339 s each on 16 vCPUs (AMD EPYC, Intel Xeon).", "r²SCAN+rVV10 single point on a slab in our DFT code, with a search for lower electronic states, 2 runs (96 to 100 atoms): 141 to 480 s each on 16 vCPUs (AMD EPYC, Intel Xeon).", "optB88-vdW single point on a slab in our DFT code, with a search for lower electronic states, 2 runs (96 to 100 atoms): 53 to 203 s each on 16 vCPUs (AMD EPYC, Intel Xeon).", "RPBE single point on a slab in our DFT code, with a search for lower electronic states, 2 runs (96 to 100 atoms): 67 to 125 s each on 16 vCPUs (Intel Xeon).", "searches for saddles and their ends with a learned potential, and not DFT (100 atoms): 9 s on one shared H100.", "rev-vdW-DF2 force constants of an adsorbate by finite differences in our DFT code (100 atoms): 476 s on 16 vCPUs (Intel Xeon)."]}